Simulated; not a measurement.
{"property": "XPS core-level shifts at a defect", "host": "diamond", "formula": "C", "space_group": "Fd-3m", "defect": "O on a site of C next to Sn on a site of C", "symbol": "O_C–Sn_C(-2)", "charge": -2, "series": ["Core-level shifts of O in diamond", "Core-level shifts of Sn in diamond", "Core-level shifts of the host's atoms around a guest on a site of C next to Sn on a site of C in diamond"], "method": "Every value is calculated by DFT, and not measured, in the plane-wave PAW program VASP 6.6.1. The cell has 216 sites, on a lattice from r²SCAN in our DFT code, with one mean-value k-point, a cutoff of 410 eV and the PAW files C, O and Sn_d. The start is the lowest state of this charge in an earlier search of many sites, shapes and spins, in r²SCAN and HSE06, and in further HSE06 relaxations that bettered it. Its relaxation is in the meta-GGA r²SCAN, as a closed shell. That state's bonds, charges and core levels are used to choose at most three atoms, within 5.5 Å of the defect. On that structure, r²SCAN, the screened hybrid HSE06 and the GGA PBEsol give each one's binding energy as the difference of two total energies (ΔSCF), without and with a whole core hole. Its electron leaves the cell, the valence electrons relax, and the atoms and the other core electrons are held. The hole has no spin, and there is no spin–orbit coupling. Such an energy holds a constant of the PAW file, so only its shift is given, from a reference in the same supercell. Our own code aligns each cell with the perfect one by its far atoms' core levels, and takes out the potential of a charged defect's images, as Kumagai and Oba's point charges (Phys. Rev. B 89, 195205) in the crystal's calculated static permittivity. The warm-ups start from neutral atoms' density, which in a charged cell draws a harmless warning from VASP's mixer (BRMIX).", "definitions": "A positive shift is to a higher binding energy. It's that between two peaks of one sample, with one Fermi level, in the limit of few defects. A defect that moves the Fermi level also moves all the peaks together, which isn't counted. A charged defect's own potential is counted, with no screening by free carriers or by a nearby defect of the other sign. The initial-state part is from the Kohn–Sham core level in the ground state, and the screening part is the rest, which is negative where the electrons screen the hole better than at the reference. The final state is the one that an SCF with a closed shell reached, and there are no satellites, widths or intensities. Few atoms lie beside a dilute defect, so a shift doesn't show that its peak could be seen. A small v is a vacancy.", "lab_check": "This method missed its lab check, whose mark was a mean miss of 25%. On 36 shifts of a host's atom with one or two known bonds changed, r²SCAN's mean miss was 0.63 eV, or 56% of the measured shifts' mean size (59% in HSE06 and 52% in PBEsol). Of the 34 that were measured at 0.3 eV or more, it gave 33 the right sign and 1 almost no shift, but it gave the smaller shift of Si–H in silicon the wrong sign. All are lines of O, C, Si, Ge or As, so no metal's line was checked, and none was measured at a lone defect in a bulk crystal. They are of the same bond at a surface, at an interface or in a film, where its strain, screening and charge differ. Our shift was too large in 13 of the 14 where our defect was charged (mostly O–H), and too small in 15 of the 22 where it was neutral. On 6 shifts between two forms of a guest, mostly in heavily doped or implanted samples, r²SCAN's mean miss was 2.55 eV (89%), with every sign right. Most of that miss is from two shifts in SiO₂ between forms of opposite charge, which it made about 2.5 times too large.", "known_error": "In our tests in r²SCAN, a cell about twice as large moved 35 shifts at 16 charged defects by a mean 0.02 eV (1.5% of their mean size) and at most 0.08, and 12 shifts at 6 neutral ones by a mean 0.04 eV (6%) and at most 0.15, at a deep defect in silicon. A cutoff of 600 eV with harder PAW files for the light elements moved 20 shifts by a mean 0.01 eV (0.7%). Like atoms' core levels in the perfect cells differ by up to 0.04 eV, and mostly by under 0.01, so a shift of under 0.1 eV means little. Searching 61 defects again, with three times the random moves, found a lower state at 7 of their 183 stable charges (4%).", "notes": ["The O has left its site for the middle of a C–C bond, and the other guest has moved towards the emptied site, so the pair's name fits poorly.", "With one k-point, atoms that should be alike beside a deep defect in silicon can differ in their places and shifts, and the most shifted of them is the one given. This host has shown the same error."], "lines": [{"line": "O 1s", "atom": "O1", "which": "the defect's own O", "neighbours_in_r²SCAN": "2 C at 1.29 to 1.31 Å and 1 Sn at 2.29 Å", "against": "the line of O_i(0) in the same crystal", "shift_eV": {"r²SCAN": -1.68, "HSE06": -1.7, "PBEsol": -1.68}, "agreement_between_methods": "The three methods agree on the sign. They span 0.02 eV, or 1% of their mean size.", "parts_in_r²SCAN_eV": {"initial_state": -1.56, "screening": -0.12}, "alignment_and_images_included_in_r²SCAN_eV": -1.11, "reference_sites_in_r²SCAN": [{"neighbours": "2 C at 1.27 Å"}]}, {"line": "Sn 3d", "atom": "Sn2", "which": "the defect's own Sn", "neighbours_in_r²SCAN": "6 C at 2.01 to 2.15 Å and 1 O at 2.29 Å", "against": "the line of Sn_C(0) in the same crystal", "shift_eV": {"r²SCAN": -2.85, "HSE06": -2.85, "PBEsol": -2.8}, "agreement_between_methods": "The three methods agree on the sign. They span 0.05 eV, or 2% of their mean size.", "parts_in_r²SCAN_eV": {"initial_state": -2.96, "screening": 0.11}, "alignment_and_images_included_in_r²SCAN_eV": -1.25, "reference_sites_in_r²SCAN": [{"neighbours": "4 C at 1.88 Å"}]}, {"line": "C 1s", "atom": "C3", "which": "the C whose bonds the defect changes most, or one of several such, which is on or near a site of its own, 1.3 Å from the nearest part of the defect", "neighbours_in_r²SCAN": "1 O at 1.29 Å, 2 C at 1.44 Å and 1 Sn at 2.04 Å", "against": "the line of C in the perfect crystal", "shift_eV": {"r²SCAN": -3.3, "HSE06": -3.44, "PBEsol": -3.21}, "agreement_between_methods": "The three methods agree on the sign. They span 0.23 eV, or 7% of their mean size.", "parts_in_r²SCAN_eV": {"initial_state": -3.41, "screening": 0.11}, "alignment_and_images_included_in_r²SCAN_eV": -1.05, "reference_sites_in_r²SCAN": [{"neighbours": "4 C at 1.54 Å"}]}], "structure_in_r²SCAN": {"shape": "One O lies 0.79 Å from a 4-fold site of C, with 2 C at 1.29 to 1.31 Å and 1 Sn at 2.29 Å. One Sn lies 0.62 Å from a 4-fold site of C, with 6 C at 2.01 to 2.15 Å and 1 O at 2.29 Å. Those two atoms are 2.29 Å apart. Of the host's other atoms, these have drawn apart: C–C from 1.54 to 2.29 Å.", "largest_force_eV_per_Å": 0.02, "triplet_above_the_closed_shell_at_this_structure_and_k_point_eV": 2.82, "nearest_and_most_shifted_atoms": {"columns": "atom, x, y and z (Å from the defect's middle), and initial-state shift (eV; C 1s, O 1s and Sn 3d) from its own site in the perfect crystal, or for one of the defect's own atoms from its reference", "rows": ["O1 0.797 -0.182 0.799 -1.56", "Sn2 -0.797 0.183 -0.799 -2.96", "C3 0.514 1.044 0.513 -3.41", "C4 1.689 -0.534 1.688 -0.94", "C5 -2.141 -0.470 -2.142 -3.35", "C6 0.684 -1.301 2.514 -1.51", "C7 2.515 -1.301 0.683 -1.52", "C8 -0.107 1.587 -2.149 -3.74", "C9 -2.149 1.587 -0.108 -3.72", "C10 -1.266 -1.270 0.711 -3.66", "C11 0.713 -1.271 -1.268 -3.66", "C12 -0.295 1.630 1.554 -1.97", "C13 1.556 1.629 -0.295 -1.97", "C14 -0.267 -2.103 1.538 -1.48", "C15 1.538 -2.102 -0.268 -1.49", "C16 2.436 0.557 2.435 -0.97"]}, "references": {"O_i(0)": "One O lies 0.88 Å from a 4-fold site of C, with 2 C at 1.27 Å. Of the host's other atoms, these have drawn apart: C–C from 1.54 to 2.38 Å.", "Sn_C(0)": "One Sn lies on a 4-fold site of C, with 4 C at 1.88 Å."}, "primitive_cell_Å": ["0.0000 1.7799 -1.7799", "-1.7799 -1.7799 0.0000", "0.0000 1.7799 1.7799"], "supercell_matrix": [[-3, 0, 3], [-3, 0, -3], [-3, -6, -3]], "nearest_image_Å": 10.7}, "run_times": ["r²SCAN relaxation in VASP, with core levels and a triplet's single point, 3 runs (216 to 217 atoms): 354 to 415 s each on 16 vCPUs (AMD EPYC, Intel Xeon).", "r²SCAN relaxation of the perfect cell in VASP, with core levels and Bader charges (216 atoms): 156 s on 16 vCPUs (AMD EPYC).", "r²SCAN single point in VASP, and its Bader charges in critic2 (216 atoms): 141 s on 16 vCPUs (AMD EPYC).", "r²SCAN single points without a core hole and with each, in VASP, from a semilocal warm-up, 4 runs (216 to 217 atoms): 153 to 336 s each on 16 vCPUs (AMD EPYC, Intel Xeon).", "HSE06 single point without a core hole, in VASP, from a semilocal warm-up, 4 runs (216 to 217 atoms): 297 to 408 s each on 16 vCPUs (AMD EPYC, Intel Xeon).", "HSE06 single point with a core hole, in VASP, from a semilocal warm-up, 6 runs (216 to 217 atoms): 297 to 444 s each on 16 vCPUs (AMD EPYC, Intel Xeon).", "PBEsol single points without a core hole and with each, in VASP, from a semilocal warm-up, 4 runs (216 to 217 atoms): 142 to 208 s each on 16 vCPUs (AMD EPYC, Intel Xeon).", "PBEsol single point without a core hole, in VASP, from a semilocal warm-up (216 atoms): 80 s on 16 vCPUs (AMD EPYC)."]}